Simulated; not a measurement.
{"formula": "V5Ge3", "space_group": "I4/mcm", "property": "magnetic moments under pressure", "method": {"name": "r²SCAN, from cells of slightly less and more volume with the shape and atoms relaxed, at 0 K", "program": "dft", "known_error": "In our tests of r²SCAN on three strongly magnetic metals, the net moment's fall with pressure was within 12% of the measured one in two of them, but three times too small in YFe₂, and in 29 crystals whose d ln m/d ln V was 1 or more, another meta-GGA found no magnetic order in half, and typically differed by a factor of two in the rest."}, "notes": ["r²SCAN can give V, Cr or Mn moments that are too large, or that the real metal lacks, and may then make it far too soft. In one test, on ten metals in which a third or more of the atoms were of those elements and had at least 1 μB, three bulk moduli were 24 to 43% below the measured ones, and the rest within 18%.", "The remaining notes are on the crystal's structure and ground state.", "r²SCAN can give a metal moments that are too large, or that the real one lacks, and can choose the wrong order."], "caution": "The crystal's structure or ground state is in some doubt; see the notes after the results.", "values": {"log_moment_slope_with_log_volume": 6.21, "hydrostatic_bulk_modulus_GPa": 142}, "structure": {"cell": {"a": 9.584, "c": 4.823}, "sites": [["V", "4b", 0, 0.5, 0.25], ["V", "16k", 0.0762, 0.228, 0], ["Ge", "4a", 0, 0, 0.25], ["Ge", "8h", 0.165, 0.665, 0]], "relaxed_in": "r²SCAN", "starting_structure": "a calculated one from the Materials Project"}, "ground_state": {"method": "r²SCAN", "program": "dft", "energy_above_hull_meV_per_atom": 0, "magnetic_order": "antiferromagnetic"}, "notes_on_the_results": {"notes": ["With 2% less and more volume (steps of 0.02 in ln V), and the shape and atoms relaxed, in the same magnetic order, the pressure changes by +2.98 and −2.68 GPa, which is a bulk modulus of 142 GPa. Each 1% of volume changes a by 0.32% and c by 0.36%.", "The integral of the spin density's size, which is 0.65 μB per atom, changes by −12.96% when squeezed and by +11.89% when stretched, so d ln m/d ln V is 6.21.", "The remaining notes are on the crystal's structure and ground state.", "Learned potentials relaxed some other structures of this formula and put them higher, and DFT didn't calculate them, so one may still be lower."]}, "run_times": {"this_property": ["r²SCAN relaxation in a fixed cell, 5 runs (16 atoms, 384 k-points, spin-polarised): from 52 s (1 step) to 79 s (3 steps) on 16 vCPUs (AMD EPYC), summing to 5.4 min."]}}